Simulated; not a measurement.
{"formula": "Sb2S3", "space_group": "Pnma", "property": "pair of antisites", "of": {"defect": "S and Sb on each other's sites", "charge": 0}, "method": {"name": "r²SCAN+rVV10 supercell, relaxed in a fixed cell", "program": "our DFT code", "known_error": "It wasn't checked against measurement; in seven tests a larger cell changed it by up to 0.34 eV, and may change it by more where the two atoms aren't neighbours or leave their sites."}, "notes": ["Two nearby atoms of unlike elements, from among S and Sb, were exchanged in a supercell of 60 atoms that repeats every 11.2 Å, and all atoms were relaxed in the fixed cell.", "Only the neutral defect was calculated, though in a crystal with a gap a charged one may cost less.", "An element's sites are numbered in the order in which the structure lists them.", "The values leave out spin–orbit coupling.", "The remaining notes are on the crystal's structure and ground state.", "The gap in r²SCAN+rVV10 is typically 20 to 30% too narrow, by our tests."], "caution": "The crystal's structure or ground state is in some doubt; see the notes after the results.", "values": {"energy_to_exchange_two_nearby_atoms_eV": 2.57}, "structure": {"cell": {"a": 11.479, "b": 3.842, "c": 11.214}, "sites": [["Sb", "4c", 0.0289, 0.25, 0.1732], ["Sb", "4c", 0.3526, 0.25, 0.965], ["S", "4c", 0.0496, 0.25, 0.6223], ["S", "4c", 0.2046, 0.25, 0.3091], ["S", "4c", 0.376, 0.25, 0.5608]], "relaxed_in": "r²SCAN+rVV10", "starting_structure": "a calculated one from the Materials Project"}, "ground_state": {"method": "r²SCAN+rVV10", "program": "our DFT code", "energy_above_hull_meV_per_atom": 0, "magnetic_order": "none"}, "notes_on_the_results": {"notes": ["The cheapest pair is S2–Sb2 (2.68 Å), whose exchange takes 2.57 eV.", "The mean distance to the atoms that were nearest to each site goes from 2.63 to 2.94 Å with Sb on S2's site and from 2.61 to 2.58 Å with S on Sb2's site. The distances that shorten by 0.4 Å or more, to under 3.6 Å, are 1 S–S from 2.46 to 2.05 Å, 1 S–Sb from 3.51 to 2.60 Å, 1 S–Sb from 3.12 to 2.72 Å and 1 S–Sb from 4.00 to 3.51 Å.", "The crystal's gap in r²SCAN+rVV10 is 1.47 eV, and the swap leaves no level deep in it, and no free electrons or holes. Its filled levels lie up to about 0.2 eV above the valence band.", "A learned potential (PET-OMat) gave DFT its first guesses. It also pushed the atoms around this pair to look for other minima, and the lowest that it reached in that way led DFT to the same energy as another starting structure. Also relaxed: S2–Sb1 (2.53 Å) from a pushed guess, 0.16 eV higher; S2–Sb1 (2.53 Å) from its first guess, 0.20 eV higher; S1–Sb2 (2.46 Å) from a pushed guess, 0.20 eV higher; S3–Sb1 (2.54 Å), 0.21 eV higher; S1–Sb2 (2.46 Å) from its first guess, 0.29 eV higher; S1–Sb1 (3.12 Å), 0.40 eV higher; S3–Sb2 (3.42 Å), 0.99 eV higher. The relaxation kept any symmetry that the pair has, which may be all that stops its atoms from going back.", "The remaining notes are on the crystal's structure and ground state.", "The crystal's relaxation began in space group Pmn2_1 with 20 atoms in the primitive cell, and ended within 0.03 Å of the higher symmetry of space group Pnma.", "Only estimates put some other structures of this formula higher, so one may still be lower. They rest partly on a stored DFT result in ABINIT's r²SCAN, shifted by a fit to the scale of our DFT code's r²SCAN+rVV10, and partly on a structure that a learned potential relaxed, and DFT didn't."]}, "run_times": {"this_property": ["The learned potential PET-OMat, relaxations of a supercell with an antisite pair (60 atoms, 6 defect positions): 47 s on 16 vCPUs (AMD EPYC).", "Our DFT code, r²SCAN+rVV10 relaxation in a fixed cell, 11 runs (60 atoms, 4 k-points): from 2.6 min (5 steps) to 15 min (11 steps) on 16 vCPUs, summing to 81 min.", "Our DFT code, r²SCAN+rVV10 single point, 21 runs: from 10 s (20 atoms, 81 k-points) to 12 min (60 atoms, 4 k-points, spin-polarised) on 16 vCPUs (AMD EPYC), summing to 43 min.", "Together these used 33 vCPU-hours.", "Its runs, timed or not, include those on the perfect crystal."]}}